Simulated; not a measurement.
{"formula": "HfTaCr4", "space_group": "F-43m", "property": "plasma frequency and Fermi velocity", "method": {"name": "r²SCAN", "program": "The DFT code and BoltzTraP2 26.3.1", "known_error": "In our tests on 28 metals, its plasma frequencies missed the measured ones by 13% in the median and were mostly too high, most of all in the magnets Fe and FeSn, at 1.7 and 2.6 times the measured."}, "notes": ["BoltzTraP2 interpolated the bands from 84 irreducible k-points. The sums over the Fermi surface are at 300 K, without spin–orbit coupling. The plasma frequency is Drude's, unscreened. All electrons are taken to have one mean free path λ, which isn't calculated. Correlations that make electrons heavier are left out.", "The remaining notes are on the crystal's structure and ground state.", "r²SCAN puts the magnetic metals Cr, Fe and Co too low in energy beside many of their compounds, so one that has been made can seem unstable, most of all where that element is among its competing phases."], "structure": {"cell": {"a": 6.97}, "sites": [["Hf", "4a", 0, 0, 0], ["Ta", "4c", 0.25, 0.25, 0.25], ["Cr", "16e", 0.6248, 0.6248, 0.6248]], "relaxed_in": "r²SCAN", "starting_structure": "a calculated one, made by putting other elements into a structure from the Materials Project or the Crystallography Open Database and relaxing it with the learned potential PET-OMat"}, "values": {"plasma_frequency_eV": 4.49, "rms_fermi_velocity_1e5_m_per_s": 4.57, "resistivity_times_mean_free_path_1e-16_ohm_m2": 11.4}, "ground_state": {"method": "r²SCAN", "program": "dft", "energy_above_hull_meV_per_atom": 66, "magnetic_order": "none"}, "notes_on_the_results": {"notes": ["On their own k-mesh, these sums have 0.52 states per eV and atom at the Fermi level."]}, "run_times": {"this_property": ["r²SCAN single point with band energies, 3 runs (6 atoms, 8×8×8 k-mesh): from 11 s (bands at 45 k-points) to 29 s (bands at 320 k-points) on 4 vCPUs (AMD EPYC), summing to 54 s.", "BoltzTraP2, band interpolation and Boltzmann transport, 2 runs (6 atoms, 8 bands): 7 s (84 irreducible k-points) and 8 s (45 irreducible k-points) on 4 vCPUs (Intel Xeon).", "Together these used 4.6 vCPU-minutes."]}}